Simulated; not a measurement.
{"material": "amorphous SiO₂/largely crystalline HfO₂ with an oxide layer of 75% Y and 25% Eu", "family": "dipole layers between amorphous silica and largely crystalline hafnia", "design": {"dopant": "Y", "codopant": "Eu", "share": 25}, "added_cations_1e14_per_cm2": {"Eu": 1.81, "Y": 5.44}, "method": "Learned potentials made this structure. NEP89 quenched the two films, and PET-MAD relaxed them, and then, with every mass set to 25 u, melted the middle of the stack at 5000 K, held it at 3200 K for 4.5 ps, cooled it to 1400 K in 9 ps and then to 100 K, and relaxed it. r²SCAN in VASP at 420 eV (PAW, Γ point, dipole correction) then relaxed it for up to 12 steps, towards 0.12 eV/Å. Atoms tagged 0 stayed where the potentials put them, and those tagged 2 moved as one body. A threshold shift is the vacuum step of a blank, which is the same stack with a layer of HfO₂, less this stack's. The learned potential is poor for open 4f shells, so it melted Y in place of Eu, and only the DFT relaxation tells the two apart. There Eu is trivalent, with its 4f electrons held in the core, so their levels are left out of the gap. Our DFT code has no PAW file of Eu, Gd or Yb with 4f in the core, so VASP calculated these cells. The undoped ones are our DFT code's.", "check_against_measurements": "This method missed its check: for six elements, differences between mean shifts were 0.32 V off, where 0.25 was allowed and predicting no change gives 0.44. That supports a large change's direction, and not its size. The other quantities are unchecked. No measured shift was compared for Eu. Measured with Y alone, in other stacks: −0.14 V for 0.1 nm of its oxide, and −0.22 V for 0.7 nm (Zheng et al., IEEE Transactions on Electron Devices, 2022).", "limits": "There is no silicon channel, gate metal or fixed charge, and the layer was put at the interface by hand. The potentials have no explicit long-range electrostatics. PET-MAD's energies favour large dipoles more than r²SCAN's do, so it probably exaggerates differences between layers. The slab's free faces can set its gap. The melt's height is fixed by an assumed volume for each oxide, which the added thickness mostly repeats.", "note": "This is one small glass. Its step scatters from glass to glass by 0.6 to 1.2 V, depending on the layer, so only the mean of many is a prediction. A state's shares are of its weight inside VASP's PAW spheres, and another division would give other shares.", "zero_of_the_shifts": "The blank only adds HfO₂ to HfO₂, which should shift nothing, yet its vacuum step lies 0.26 ± 0.05 V from that of the stack with no layer, for an unknown cause. So the zero of these shifts is unsure by about that much, and those from the blank were mostly more negative than the measured ones.", "threshold_shift_of_all_cells_V": {"mean": -0.601, "standard_error": 0.073, "cells": 128, "mean_from_the_stack_with_no_layer": -0.336}, "r2SCAN": {"vacuum_step_hafnia_less_silica_eV": -1.224, "slab_gap_eV": 4.367, "highest_filled_state_shares": {"O": 0.95, "Si": 0.0, "Hf": 0.05, "Y": 0.0, "Eu": 0.0}, "lowest_empty_state_shares": {"O": 0.19, "Si": 0.0, "Hf": 0.7, "Y": 0.09, "Eu": 0.02}, "threshold_shift_V": -0.042, "largest_force_left_eV_per_angstrom": 0.085, "dopants": {"Eu": {"effective_coordination_number": 4.9, "oxygen_bond_angstrom": 2.28, "share_of_its_oxygens_on_Si": 0.64, "share_of_its_oxygens_on_Hf": 0.55}, "Y": {"effective_coordination_number": 5.31, "oxygen_bond_angstrom": 2.281, "share_of_its_oxygens_on_Si": 0.48, "share_of_its_oxygens_on_Hf": 0.6}}, "Si_O_Si_bridges": 39, "oxygens_on_one_Si": 18, "O_O_bonds": 0}, "structure_from_the_learned_potentials": {"cell_angstrom": [10.5, 10.5, 29.0], "elements": "O O Si O O O O O O Si Si O Si Si Si O O O Si O O O Si O O O Si Si O O Si O O O Si O Si O O Si O O O O O Si O Si O Si Si O O Si Si Si O O O O O Si O O O O Si Si O O O O Hf O O Hf Hf O O Hf O O O Hf O O O O O O O O O Hf O O O Hf Hf O O Hf O Hf O O Hf O Hf O Hf O O O Hf O Hf Hf O O O O O Hf Hf O Hf Hf Hf Hf O O O O O O Hf O O O O Hf O O Y Y O O O O O O O O Y Eu Y O O Eu O O Y Y", "tags": "01111011100000101111101111100001011011100010001001100011011011101101010121122121111122211211222211222111122221212111122222112112111111221122222211111111111111111111", "positions_angstrom": [[4.499, 5.243, 7.953], [1.857, 2.648, 9.715], [4.035, 2.48, 13.262], [4.449, 6.234, 12.957], [4.725, 8.519, 11.659], [5.368, 9.921, 7.783], [3.987, 1.275, 14.378], [0.429, 0.544, 13.305], [9.011, 8.258, 9.638], [0.792, 3.009, 8.603], [7.914, 2.068, 6.329], [8.447, 5.785, 8.462], [2.76, 0.124, 5.589], [0.438, 2.083, 5.818], [9.251, 6.622, 9.654], [2.792, 8.955, 5.175], [1.286, 5.652, 12.213], [8.691, 5.926, 10.997], [7.824, 5.812, 12.34], [0.386, 6.431, 9.772], [0.626, 9.964, 10.174], [0.823, 3.657, 5.434], [5.336, 7.044, 11.801], [8.792, 0.514, 10.305], [9.469, 9.114, 12.045], [7.487, 2.75, 10.701], [1.675, 6.283, 10.757], [3.788, 9.513, 7.976], [1.086, 4.467, 7.884], [6.609, 2.054, 5.324], [2.963, 7.455, 6.006], [5.288, 6.298, 10.365], [4.731, 3.863, 5.699], [5.791, 1.156, 9.77], [4.406, 5.157, 9.569], [4.02, 1.155, 5.17], [1.062, 1.814, 17.164], [8.737, 5.83, 13.674], [6.838, 7.162, 12.416], [8.201, 5.135, 7.005], [9.337, 1.757, 5.576], [6.716, 5.608, 6.436], [9.975, 2.505, 11.731], [8.079, 3.522, 7.033], [2.84, 0.066, 7.208], [6.01, 0.874, 8.198], [5.027, 3.734, 10.035], [5.057, 2.26, 5.856], [9.622, 5.495, 6.235], [8.977, 2.157, 10.471], [5.878, 2.516, 10.674], [3.342, 8.028, 7.483], [1.396, 0.926, 5.128], [5.08, 5.308, 6.424], [3.288, 9.04, 11.099], [4.903, 5.398, 14.313], [7.493, 1.018, 7.519], [2.815, 10.209, 12.138], [2.288, 7.743, 11.257], [1.676, 6.366, 6.023], [2.874, 5.453, 10.039], [9.611, 9.575, 10.463], [9.754, 2.889, 9.24], [4.261, 6.503, 5.625], [3.453, 9.576, 9.587], [6.878, 4.518, 12.443], [0.707, 5.04, 6.372], [10.042, 9.66, 13.453], [0.707, 1.94, 7.4], [5.146, 2.168, 12.108], [5.08, 1.998, 7.469], [4.031, 10.248, 17.196], [9.076, 4.659, 22.333], [4.661, 1.678, 19.027], [1.28, 5.102, 14.954], [3.825, 2.072, 23.438], [7.325, 2.073, 23.44], [9.04, 10.087, 20.083], [5.574, 6.021, 23.813], [0.245, 7.731, 17.392], [2.129, 10.024, 20.255], [6.88, 7.11, 18.912], [9.616, 7.352, 19.082], [2.265, 10.486, 14.249], [0.321, 8.795, 22.057], [9.077, 3.216, 23.862], [3.824, 8.794, 22.054], [3.827, 3.434, 17.034], [5.382, 5.052, 20.189], [3.828, 6.073, 21.854], [9.475, 3.41, 14.846], [8.768, 8.758, 17.028], [7.319, 8.793, 22.055], [9.069, 9.907, 22.34], [7.322, 6.074, 21.854], [9.07, 0.773, 23.812], [2.214, 4.796, 20.187], [0.404, 5.84, 19.812], [5.572, 9.911, 22.343], [7.329, 3.544, 22.046], [2.074, 3.214, 23.856], [0.445, 0.259, 19.449], [6.414, 3.406, 18.697], [2.484, 5.04, 16.686], [9.097, 4.778, 20.164], [0.325, 6.075, 21.853], [5.577, 4.661, 22.331], [5.573, 0.776, 23.819], [0.321, 7.318, 23.443], [3.769, 5.602, 18.202], [3.823, 7.319, 23.443], [4.109, 8.281, 18.755], [9.068, 8.462, 23.867], [5.639, 10.03, 20.219], [9.935, 4.756, 16.283], [1.729, 7.329, 19.682], [7.962, 8.738, 18.833], [0.323, 2.071, 23.437], [2.072, 6.019, 23.809], [3.827, 3.543, 22.044], [2.073, 0.772, 23.81], [0.32, 0.824, 21.853], [0.706, 5.59, 17.792], [7.399, 5.221, 19.15], [7.319, 7.318, 23.444], [10.02, 1.413, 17.659], [4.412, 3.699, 18.994], [2.072, 9.906, 22.338], [4.101, 8.302, 16.599], [3.55, 6.68, 19.854], [6.35, 5.555, 14.97], [8.29, 4.876, 17.358], [1.57, 0.966, 15.872], [0.706, 9.539, 18.0], [3.83, 0.824, 21.855], [2.072, 8.462, 23.865], [3.872, 10.291, 19.276], [6.883, 1.851, 15.596], [7.32, 0.824, 21.856], [0.325, 3.544, 22.042], [5.57, 8.465, 23.872], [2.076, 4.658, 22.331], [9.073, 6.021, 23.811], [5.575, 3.218, 23.858], [6.834, 1.342, 19.712], [7.816, 7.503, 15.15], [4.668, 3.771, 14.1], [1.066, 3.402, 16.829], [3.295, 8.883, 14.779], [1.864, 1.517, 18.562], [2.13, 7.285, 16.568], [5.932, 8.169, 16.029], [8.8, 9.648, 14.498], [9.796, 6.731, 15.888], [0.507, 3.831, 13.203], [4.919, 1.595, 16.443], [7.358, 3.665, 14.365], [0.787, 8.775, 14.081], [2.475, 2.651, 12.818], [1.408, 1.188, 11.167], [3.788, 5.97, 15.333], [7.207, 0.095, 18.037], [2.06, 7.009, 14.043], [8.479, 0.474, 16.306]]}, "structure_after_r2SCAN": {"cell_angstrom": [10.5, 10.5, 29.0], "elements": "O O Si O O O O O O Si Si O Si Si Si O O O Si O O O Si O O O Si Si O O Si O O O Si O Si O O Si O O O O O Si O Si O Si Si O O Si Si Si O O O O O Si O O O O Si Si O O O O Hf O O Hf Hf O O Hf O O O Hf O O O O O O O O O Hf O O O Hf Hf O O Hf O Hf O O Hf O Hf O Hf O O O Hf O Hf Hf O O O O O Hf Hf O Hf Hf Hf Hf O O O O O O Hf O O O O Hf O O Y Y O O O O O O O O Y Eu Y O O Eu O O Y Y", "tags": "01111011100000101111101111100001011011100010001001100011011011101101010121122121111122211211222211222111122221212111122222112112111111221122222211111111111111111111", "positions_angstrom": [[4.499, 5.243, 7.953], [1.885, 2.669, 9.691], [4.05, 2.363, 13.223], [4.565, 6.109, 12.948], [4.857, 8.41, 11.632], [5.368, 9.921, 7.783], [4.003, 1.122, 14.299], [0.537, 0.334, 13.225], [9.02, 8.208, 9.52], [0.792, 3.009, 8.603], [7.914, 2.068, 6.329], [8.447, 5.785, 8.462], [2.76, 0.124, 5.589], [0.438, 2.083, 5.818], [9.304, 6.595, 9.602], [2.792, 8.955, 5.175], [1.335, 5.598, 12.153], [8.757, 5.86, 10.921], [7.898, 5.626, 12.238], [0.444, 6.436, 9.734], [0.68, 9.86, 9.994], [0.823, 3.657, 5.434], [5.453, 6.927, 11.8], [8.852, 0.421, 10.251], [9.61, 8.946, 11.901], [7.519, 2.632, 10.669], [1.732, 6.248, 10.714], [3.788, 9.513, 7.976], [1.086, 4.467, 7.884], [6.609, 2.054, 5.324], [2.963, 7.455, 6.006], [5.381, 6.204, 10.355], [4.731, 3.863, 5.699], [5.784, 1.106, 9.766], [4.452, 5.099, 9.562], [4.02, 1.155, 5.17], [1.172, 1.57, 17.073], [8.891, 5.453, 13.504], [6.961, 7.012, 12.443], [8.201, 5.135, 7.005], [9.337, 1.757, 5.576], [6.716, 5.608, 6.436], [9.984, 2.368, 11.724], [8.079, 3.522, 7.033], [2.84, 0.066, 7.208], [6.01, 0.874, 8.198], [5.053, 3.663, 10.006], [5.057, 2.26, 5.856], [9.622, 5.495, 6.235], [9.01, 2.055, 10.444], [5.903, 2.463, 10.67], [3.342, 8.028, 7.483], [1.396, 0.926, 5.128], [5.08, 5.308, 6.424], [3.419, 8.947, 11.087], [5.047, 5.222, 14.276], [7.493, 1.018, 7.519], [2.931, 10.103, 12.121], [2.397, 7.676, 11.225], [1.676, 6.366, 6.023], [2.927, 5.403, 10.02], [9.676, 9.483, 10.339], [9.767, 2.854, 9.244], [4.261, 6.503, 5.625], [3.505, 9.558, 9.596], [6.86, 4.403, 12.304], [0.707, 5.04, 6.372], [10.16, 9.446, 13.332], [0.707, 1.94, 7.4], [5.184, 2.068, 12.087], [5.08, 1.998, 7.469], [4.142, 9.978, 17.068], [9.193, 4.389, 22.134], [4.779, 1.42, 18.886], [1.425, 4.876, 14.861], [3.942, 1.802, 23.24], [7.442, 1.803, 23.242], [9.132, 9.817, 19.899], [5.691, 5.751, 23.615], [0.353, 7.479, 17.226], [2.243, 9.741, 20.084], [7.019, 6.839, 18.712], [9.726, 7.095, 18.91], [2.355, 10.269, 14.179], [0.438, 8.525, 21.858], [9.194, 2.946, 23.664], [3.941, 8.524, 21.855], [3.93, 3.177, 16.916], [5.501, 4.799, 20.024], [3.946, 5.803, 21.656], [9.588, 3.165, 14.77], [8.895, 8.51, 16.846], [7.436, 8.523, 21.857], [9.186, 9.637, 22.142], [7.44, 5.804, 21.656], [9.187, 0.503, 23.614], [2.307, 4.533, 20.02], [0.507, 5.58, 19.63], [5.689, 9.641, 22.144], [7.446, 3.274, 21.848], [2.191, 2.944, 23.658], [0.555, -0.018, 19.304], [6.52, 3.144, 18.533], [2.606, 4.78, 16.563], [9.22, 4.514, 20.009], [0.442, 5.805, 21.655], [5.694, 4.391, 22.133], [5.69, 0.506, 23.621], [0.438, 7.048, 23.244], [3.877, 5.338, 18.068], [3.94, 7.049, 23.244], [4.211, 8.022, 18.608], [9.186, 8.192, 23.669], [5.764, 9.763, 20.031], [10.043, 4.483, 16.21], [1.834, 7.056, 19.506], [8.084, 8.473, 18.632], [0.44, 1.801, 23.238], [2.189, 5.749, 23.611], [3.944, 3.273, 21.846], [2.19, 0.502, 23.611], [0.438, 0.554, 21.655], [0.839, 5.355, 17.635], [7.5, 4.96, 19.035], [7.436, 7.048, 23.246], [10.135, 1.174, 17.587], [4.528, 3.435, 18.846], [2.189, 9.636, 22.139], [4.212, 8.034, 16.469], [3.648, 6.425, 19.688], [6.528, 5.301, 14.873], [8.438, 4.568, 17.304], [1.624, 0.698, 15.786], [0.795, 9.273, 17.855], [3.947, 0.554, 21.657], [2.189, 8.192, 23.667], [3.982, 10.037, 19.12], [7.063, 1.596, 15.349], [7.437, 0.554, 21.658], [0.442, 3.274, 21.844], [5.687, 8.195, 23.673], [2.193, 4.388, 22.133], [9.19, 5.751, 23.613], [5.692, 2.948, 23.659], [6.976, 1.074, 19.526], [7.922, 7.279, 15.016], [4.717, 3.62, 14.069], [1.184, 3.155, 16.739], [3.414, 8.678, 14.679], [1.992, 1.237, 18.449], [2.224, 7.062, 16.424], [6.044, 7.927, 15.894], [8.898, 9.414, 14.348], [9.862, 6.431, 15.767], [0.528, 3.774, 13.103], [5.108, 1.337, 16.338], [7.508, 3.402, 14.153], [0.889, 8.556, 13.983], [2.519, 2.587, 12.747], [1.49, 1.07, 11.071], [3.963, 5.811, 15.325], [7.314, -0.147, 17.817], [2.196, 6.816, 13.985], [8.641, 0.261, 16.131]]}, "run_times": ["melt and quench of 2 cells with the learned potential PET-MAD, 64 runs (164 atoms): 2,312 to 5,777 s each on 4 vCPUs (AMD EPYC, Intel Xeon).", "r²SCAN relaxation in VASP, 128 runs (164 atoms): 1,114 to 4,416 s each on 16 vCPUs (AMD EPYC, Intel Xeon).", "HSE06 single point in VASP, 4 runs (164 atoms): 1,417 to 2,151 s each on 16 vCPUs (AMD EPYC)."]}